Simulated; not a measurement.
{"formula": "KCoFe2Br8", "space_group": "P1", "property": "band gap", "method": {"name": "HSE06, without phonons or spin–orbit coupling", "program": "dft", "known_error": "In our tests on 44 magnetic insulators of 3d metals, HSE06 missed the measured gap, mostly an edge of absorption, by 0.7 eV on average, and was usually too wide."}, "notes": ["Coordinates of k are in the reciprocal axes of the conventional cell.", "The remaining notes are on the crystal's structure and ground state.", "r²SCAN+U+rVV10 can choose the wrong magnetic order, or give one to a crystal that really has none.", "With a U, an order of the d orbitals can distort a crystal far more than it really does."], "values": {"band_gap_eV": 1.46, "gap_type": "direct", "valence_top_at": "zone-boundary point k = (0, 0.5, 0.5)", "conduction_bottom_at": "zone-boundary point k = (0, 0.5, 0.5)", "least_direct_gap_eV": 1.46, "sizes_of_the_largest_moments_within_atomic_spheres_μB": {"Fe": 3.91, "Co": 2.64, "Br": 0.16}}, "structure": {"cell": {"a": 6.424, "b": 6.482, "c": 9.311, "alpha": 84.05, "beta": 84.71, "gamma": 70.3}, "sites": [["K", "1a", 0, 0, 0], ["Co", "1a", 0.9634, 0.0342, 0.5175], ["Fe", "1a", 0.3575, 0.4299, 0.2954], ["Fe", "1a", 0.6001, 0.6679, 0.7268], ["Br", "1a", 0.1886, 0.7559, 0.7085], ["Br", "1a", 0.215, 0.2791, 0.5077], ["Br", "1a", 0.2449, 0.819, 0.3056], ["Br", "1a", 0.2581, 0.3673, 0.0744], ["Br", "1a", 0.6271, 0.7594, 0.9657], ["Br", "1a", 0.717, 0.2574, 0.7175], ["Br", "1a", 0.7311, 0.8009, 0.4912], ["Br", "1a", 0.7518, 0.3053, 0.2958]], "relaxed_in": "r²SCAN+U+rVV10 (U = 2.3 eV on Co and 2.5 eV on Fe)", "starting_structure": "a calculated one from the Alexandria database"}, "ground_state": {"method": "r²SCAN+U+rVV10", "program": "dft", "energy_above_hull_meV_per_atom": 79, "band_gap_eV": 0.91, "magnetic_order": "ferrimagnetic"}, "notes_on_the_results": {"notes": ["Both edges belong to the minority spin.", "The conduction bands are as low at a point near k = (0.25, 0.58, 0.25), to within 0.01 eV.", "The remaining notes are on the crystal's structure and ground state.", "The crystal's relaxation began in space group C2/m with 12 atoms in the primitive cell, and didn't keep that symmetry."]}, "run_times": {"this_property": ["HSE06 single point with band energies (12 atoms, 24 k-points, bands at 8 k-points, spin-polarised): 42 s on 16 vCPUs (AMD EPYC)."]}}